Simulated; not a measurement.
{"formula": "Mg8B5N10I", "space_group": "Imma", "property": "point defect", "of": {"defect": "N vacancy", "site": ["N", "16j", 0.1424, 0.0432, 0.65]}, "method": {"name": "r²SCAN supercell at one k-point, searched from several starting structures in PBEsol, corrected for its size, and set against HSE06's band edges", "program": "VASP 6.6.1, with our DFT code for the band edges and the permittivity, and pydefect 0.10.1 for the correction", "known_error": "Seven anion vacancies' levels were 0.6 eV from measured ones on average; formation energies were 0.5 eV off for Schottky and Frenkel pairs, nearly all in halides, and a like calculation of neutral oxygen vacancies was 0.8 eV off."}, "notes": ["The remaining notes are on the crystal's structure and ground state.", "The gap in r²SCAN is typically 20 to 30% too narrow, by our tests."], "caution": "Some of these results are doubtful; see the notes after them.", "structure": {"cell": {"a": 9.347, "b": 13.526, "c": 11.18}, "sites": [["Mg", "8f", 0.2487, 0, 0], ["Mg", "8g", 0.25, 0.0657, 0.25], ["Mg", "8g", 0.25, 0.6452, 0.25], ["Mg", "8i", 0.2039, 0.25, 0.0252], ["B", "4e", 0, 0.25, 0.8463], ["B", "8h", 0, 0.0443, 0.6481], ["B", "8h", 0, 0.1138, 0.0994], ["N", "8i", 0.1425, 0.25, 0.8492], ["N", "16j", 0.1424, 0.0432, 0.65], ["N", "16j", 0.1431, 0.1152, 0.0972], ["I", "4e", 0, 0.25, 0.4031]], "relaxed_in": "r²SCAN", "starting_structure": "a measured one from the Crystallography Open Database"}, "values": {"host_band_gap_eV": 3.93, "stable_charges": [1, 0], "further_charges_may_be_stable": true, "transition_levels": [{"charges": "+1/0", "above_valence_band_eV": 2.97, "below_conduction_band_eV": 0.96, "kind": "electron localised at the defect"}], "formation_energy_with_fermi_level_at_valence_band_top_eV": {"+1": -0.92, "0": 2.05, "-1": 6.85}, "formation_energy_with_fermi_level_in_mid_gap_eV": 1.04, "growth_for_these_energies": {"favours_the_defect": "most", "chemical_potentials_from_elements_at_0_K_eV": {"N": -2.31}, "in_equilibrium_with": ["the phases into which the crystal would decompose, in its place", "elemental Mg", "solid Mg₃N₂ from the Materials Project"]}, "opposite_growth": {"chemical_potentials_from_elements_at_0_K_eV": {"N": -1.03}, "in_equilibrium_with": ["the phases into which the crystal would decompose, in its place", "N₂ gas at 1000 K and 1 bar"], "adds_to_formation_energy_eV": 1.27}, "unpaired_electrons": {"+1": 0, "0": 1}, "capture_of_a_carrier": {"charge_before": 0, "captures": "hole", "zero_phonon_line_eV": 2.97, "relaxation_energy_eV": 0.99, "mean_phonon_energy_meV": 105, "huang_rhys_factor": null, "classical_barrier_to_nonradiative_capture_eV": 0.98, "emission_peak_if_radiative_eV": 1.98, "emission_width_at_300_K_eV": 0.77}}, "ground_state": {"method": "r²SCAN", "program": "our DFT code", "energy_above_hull_meV_per_atom": 13, "magnetic_order": "none"}, "notes_on_the_results": {"notes": ["Charges from +3 to −1 were calculated, in a supercell of 96 atoms whose images lie 9.9 Å apart. There, at one mean-value k-point, away from Γ, VASP relaxed ten defect structures with PBEsol, and then, with r²SCAN, the best at each charge that the defect held. A relaxation stops, often at its first step in the second functional, once it is predicted to gain under 4 meV more in the first or 8 meV in the second, and that gain is counted. One that runs out of steps may have up to 50 meV left. The size correction (after Kumagai and Oba) uses a static permittivity of 5.2 to 7.2 by axis. Of three sites it is on the one that is lowest at a charge of +3, by 0.33 and 0.41 eV in PBEsol. Its other charges were started only there, and on another site its levels may differ.", "Aligned by the mean electrostatic potential, HSE06's valence-band top lies 0.57 eV below r²SCAN's, and its conduction-band bottom 0.19 eV above r²SCAN's, whose gap is 3.17 eV with the supercell's settings. These values leave out spin–orbit coupling, which hardly changes the ground state's gap. Unless it is said below, a deep level stays put while those edges move, so its depth changes by that edge's shift.", "At the level (+1/0) the electron is localised on and around one B (one with 1 N neighbour). Its energy is taken from the orbital that it fills, in the distorted cell with that orbital empty, since r²SCAN would spread it out, and moves with the conduction-band bottom from r²SCAN to HSE06. It isn't known whether the defect can turn negative, since no starting structure put a second electron into the first one's distortion.", "At a charge of +1, its nearest B (at first 1.33 Å away) moves about 0.25 Å inwards. At a charge of 0 the defect has the localised electron. 36% of its orbital is on one B, with 26% on one N and 14% in all on two Mg nearby. The B's bond to N, of 1.30 Å, lengthens by 0.07 Å. Farther out, one Mg at 3.37 Å moves most, by 0.50 Å inwards.", "These energies put the crystal 13 meV per atom above its competing phases of other formulas, which is within the functional's error, so it is taken as level with them, which narrows the chemical potentials' range or fixes them.", "At a charge of 0 the defect can capture a hole from the valence-band top, which frees 2.97 eV. The atoms then move, by 3.6 amu^½ Å in mass-weighted distance, and give 0.99 eV to phonons, so the emission peaks at 1.98 eV. Of that relaxation, 0.24 eV is the correction for the cell's size, mostly for the ions' polarisation beyond it. The motion and its forces are only those within the cell. By the forces that set off that motion, the phonons' mean energy is 105 meV, and so the Huang–Rhys factor is 9.4. That makes the band 0.76 eV wide at half its height in the cold, and 0.77 eV at 300 K. The two states' parabolas cross 0.98 eV up, which is the classical barrier to capture without light. Any error in HSE06's gap passes into these energies. Stiff modes rule the phonons' mean energy, and far softer ones the atoms' motion, so that Huang–Rhys factor can't be trusted. The hole is taken from its band's edge, though by this method it first traps itself in this crystal, by 0.33 eV, which would lower the zero-phonon line by as much. In our tests in GaN, this method's emission peaks were 0.15 to 0.9 eV too low.", "I₂ and N₂ are taken as no richer than at 1000 K and 1 bar, and all else is at 0 K. With the Fermi level less than 0.92 eV above the valence-band top its energy is below zero, so it would form until it had pushed the Fermi level back.", "HSE06 often makes so wide a gap too narrow, by a few tenths of an eV or, in the widest, by over 2 eV, so levels may lie further from one edge or both than is given, and one just inside the true gap may be missed. The edges' error also passes into the formation energies of charged states, and of those with a shallow or localised carrier."]}, "run_times": {"this_property": ["Our DFT code, HSE06 single point (48 atoms, 2×2×2 k-mesh): 2.1 min on 16 vCPUs (Intel Xeon).", "Our DFT code, r²SCAN single point with band energies (48 atoms, 3×3×3 k-mesh, bands at 4 k-points): 8 s on 16 vCPUs (AMD EPYC).", "Our DFT code, r²SCAN DFPT Γ-point phonons, permittivity and Born charges with their ground state (48 atoms, 16 k-points, further k-points of its own for the field's response): 1.8 min on 16 vCPUs (AMD EPYC).", "pydefect, finite-size charge corrections, 13 runs: 2 to 7 s each on 4 vCPUs, summing to 48 s.", "Its runs, timed or not, include those on the perfect crystal, and any on an element, but not those behind its hull of competing phases."]}}